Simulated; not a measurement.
{"formula": "CaIn6Sn5", "space_group": "Immm", "property": "relaxed structure and formation energy", "method": {"name": "r²SCAN", "program": "dft", "known_error": "On alloys and other crystals with few anions or none in our tests, it missed measured formation enthalpies by 0.05 eV per atom and volumes by 1.5% on average. Its competing phases and elements may have used any of our builds. Put on one zero, their energies agreed within 0.13 meV per atom in nine of ten, but about one magnetic run in fifty ended in another state."}, "notes": ["The values with spin–orbit coupling rest on a further run, with no atom moved. All the others leave it out.", "The hull is built from a list of measured and predicted phases of these elements, in the same method. Most of those were relaxed by a learned potential and then loosely by DFT, which in a few left the potential's cell as it was.", "The states at the Fermi level are averaged over about 0.1 eV.", "A label such as In1 counts that element's sites, in the structure's order.", "The formation energy is relative to fcc Ca, tetragonal In and grey Sn.", "Our list of phases has no other structure of this formula, so none was compared.", "r²SCAN puts grey tin, the reference for Sn, about 0.1 eV per atom too far below white tin, the metal (against the real difference in Mehl et al., arXiv:2010.07168). So a metal's formation energy can be about 0.1 eV too high for each Sn atom, as our fit to measured intermetallics also finds, with a wide scatter. That changes its energy above the hull only where elemental Sn is a competing phase."], "structure": {"cell": {"a": 4.405, "b": 10.051, "c": 14.544}, "sites": [["Ca", "2a", 0, 0, 0], ["In", "4h", 0, 0.2403, 0.5], ["In", "8l", 0, 0.2432, 0.1682], ["Sn", "2d", 0.5, 0, 0.5], ["Sn", "4i", 0, 0, 0.3413], ["Sn", "4j", 0.5, 0, 0.1814]], "relaxed_in": "r²SCAN", "before_relaxation": {"source": "a calculated one from the Alexandria database", "space_group": "Immm", "cell": {"a": 4.718, "b": 9.831, "c": 14.142}, "sites": [["Ca", "2a", 0, 0, 0], ["In", "4h", 0, 0.2467, 0.5], ["In", "8l", 0, 0.2484, 0.1681], ["Sn", "2d", 0.5, 0, 0.5], ["Sn", "4i", 0, 0, 0.3382], ["Sn", "4j", 0.5, 0, 0.1756]]}}, "values": {"formation_energy_eV_per_atom": -0.04, "energy_above_hull_meV_per_atom": 109, "cohesive_energy_eV_per_atom": 2.77, "band_gap_eV": 0.0, "states_at_fermi_level_per_eV_per_atom": 0.46, "unenhanced_sommerfeld_coefficient_mJ_per_K2_per_mol_of_atoms": 1.09, "density_g_per_cm3": 6.82, "volume_Å3_per_atom": 26.83, "magnetic_order": "none", "formation_energy_with_spin_orbit_eV_per_atom": -0.039, "band_gap_with_spin_orbit_eV": 0.0, "states_at_fermi_level_with_spin_orbit_per_eV_per_atom": 0.46, "dimensions_of_bonding": 3, "is_polar": false, "nearest_neighbours_Å": {"Sn–Sn": 3.19, "In–In": 3.25, "In–Sn": 3.27, "Ca–In": 3.42}, "neighbours": {"Ca": "8 In (4 at 3.42 and 4 at 3.46 Å) and 4 Sn at 3.44 Å [cuboctahedron]", "In1": "4 Sn (2 at 3.27 and 2 at 3.34 Å), 4 In at 3.30 Å and 2 Ca at 3.42 Å", "In2": "4 In (2 at 3.25 and 2 at 3.30 Å), 7 Sn at 3.30 to 3.56 Å and 1 Ca at 3.46 Å [cuboctahedron]", "Sn1": "4 Sn at 3.19 Å and 8 In (4 at 3.27 and 4 at 3.56 Å) [cuboctahedron]", "Sn2": "4 Sn (2 at 3.19 and 2 at 3.20 Å) and 8 In (2 at 3.34, 4 at 3.40 and 2 at 3.51 Å) [cuboctahedron]", "Sn3": "2 Sn at 3.20 Å, 6 In (4 at 3.30 and 2 at 3.38 Å) and 2 Ca at 3.44 Å"}, "lowest_mixture_of_other_formulas": [{"formula": "Sn", "share_of_atoms": 0.417}, {"formula": "In", "share_of_atoms": 0.333}, {"formula": "CaIn2", "space_group": "P6_3/mmc", "share_of_atoms": 0.25, "formation_energy_eV_per_atom": -0.594, "structure_is_from": "the Materials Project"}], "energy_above_that_mixture_meV_per_atom": 109}, "notes_on_the_results": {"notes": ["DFT reaches this structure both by itself and after a learned potential has taken the relaxation's first steps. No distortion of lower symmetry was looked for, except any that an order of spins or orbitals brings, so the crystal may be unstable against one.", "No moments survive from a start with parallel spins."]}, "run_times": {"relaxation_and_ground_state": ["The learned potential PET-MAD, first guess at the structure, which DFT may not use (12 atoms): 13 s on 4 vCPUs (AMD EPYC).", "r²SCAN single point, 3 runs (12 atoms): from 11 s (128 k-points, light settings) to 24 s (45 k-points, spin-polarised) on 4 vCPUs (AMD EPYC), summing to 58 s.", "r²SCAN single point, 2 runs (12 atoms): 8 s (128 k-points, spin-polarised, light settings) and 10 s (288 k-points) on 16 vCPUs (AMD EPYC).", "r²SCAN relaxation, 3 runs (12 atoms, 135 k-points): from 9 s (2 steps) to 23 s (11 steps) on 16 vCPUs (AMD EPYC), summing to 51 s.", "r²SCAN relaxation, 2 runs (12 atoms, 48 k-points): 20 s (4 steps) and 39 s (9 steps) on 4 vCPUs (AMD EPYC).", "r²SCAN single point with band energies (12 atoms, 135 k-points, bands at 148 k-points): 23 s on 16 vCPUs (AMD EPYC).", "r²SCAN single point with density of states (12 atoms, 81 k-points, 648-point k-mesh for the density of states): 15 s on 16 vCPUs (AMD EPYC).", "r²SCAN+SOC single point with density of states (12 atoms, 81 k-points, 648-point k-mesh for the density of states): 40 s on 16 vCPUs (AMD EPYC).", "Together these used 48 vCPU-minutes."]}}